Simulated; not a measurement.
{"step": "RuHF4* → RuF4* + H*", "face": "Ru(0001)", "about": "Part of a network of reactions for the thermal atomic layer deposition of Ru on itself. The slab was cut from the crystal at rev-vdW-DF2's lattice (a = 2.711, c = 4.276 Å), and is 6.4 Å thick, with its lowest 50% of atoms held. In rev-vdW-DF2's tests of this slab with Cl, CO and an adatom, a finer k-mesh than the energies' moved an energy of adsorption by up to 0.01 eV (0.5%), a wider cell (where the site was the same) by 0.01 eV (0.6%), and more held layers by 0.07 eV (3.3%), where the percentages are of those energies' mean size.", "method": "Plane-wave PAW DFT in our DFT code. rev-vdW-DF2 made the structures and vibrations, from starts that learned potentials proposed, and r²SCAN+rVV10, optB88-vdW and RPBE are single points on those structures. optB88-vdW is close kin to rev-vdW-DF2, so their agreement shows little, and RPBE has no dispersion, so it binds large fragments too weakly. A star marks what is adsorbed. Each fragment is alone in its cell on a clean face, where a film that grows is crowded and rough. Energies are electronic, with no zero-point energy unless they say so. The slab is Ru64, with its lowest 32 atoms held, in a cell of 1.02 nm² by 22.5 Å, with a dipole correction. Its k-mesh is 2×2 shifted for structures and 3×3 shifted for energies, which are extrapolated from a Gaussian smearing of 0.2 eV. Each energy had a search for lower electronic states. rev-vdW-DF2's also tested for a magnet, and the other methods have spin only where it found one. Wavenumbers are with the slab held still, so by the reduced mass the stretch of a bond to one of its atoms is too low, by up to about half where that atom is much the lighter. Reactants and products are each at their lowest found, and apart, from runs that aren't among those timed here. Atoms count as bonded within 1.22 times the sum of their covalent radii plus 0.1 Å, and hollows of different stacking aren't told apart.", "search": "The learned potential PET-MAD began 18 scans and 40 guesses with the bonds half made, and refined the lowest, which it also tried at 24 other places. Another learned potential climbed from 32 copies of the lowest tops. DFT tried 2 of the lowest paths, and a lower one may exist. Moves between sites and conformers are taken to be faster than the step. One calculator jumped between all these structures, which is the likely cause of any warning on its trajectory's energy.", "known_errors": ["Against 15 barriers of small molecules on Ru, Rh, Ir and NiAl, derived from measurements (three are those of functionals that match molecular beams, one of them RPBE), the mean absolute error was 0.41 eV (46% of the mean size) in rev-vdW-DF2, 0.50 (55%) in r²SCAN+rVV10, 0.35 (39%) in optB88-vdW and 0.16 (18%) in RPBE. On average rev-vdW-DF2 put the 7 from the gas 0.56 eV (77%) too low, the 5 splittings on the surface 0.29 eV (31%) too low and the 3 recombinations 0.28 eV (22%) too high. In rev-vdW-DF2, 29 differences between them of over 0.2 eV (0.87 on average) were 58% off, and 86% had the right sign. So rev-vdW-DF2 missed our pass mark (0.2 eV and 25%, with differences under 50% off and 85% right in sign). RPBE met it. Trends between faces are barely tested. No measured case had a halogen, a precursor or a large ligand, or was on Mo or a silicide.", "In all 26 whole reactions that were checked against tabulated enthalpies (of metal halides, carbonyls and RuO₄), all four methods put the way from the gaseous precursor to the film too far uphill, by a mean 1.6 to 1.9 eV a molecule (47% to 57% of the mean size). Their spread doesn't show this error, and how it's shared among the steps is unknown.", "A random 162 steps were searched again on PET-MAD alone, about three times as hard and from another seed. In rev-vdW-DF2 its top was over 0.1 eV lower (about 14% of a typical barrier) in 24, and that much higher in 11. Only 10 of the lower ones were converged saddles that lead to the products, and those were at most 0.5 eV lower.", "As a test of the program alone, VASP made r²SCAN+rVV10 single points on the same structures for 1099 steps of smaller fragments without spin. Its barriers differed from our DFT code's by a mean 0.004 eV (0.6% of their mean size), and by at most 0.03."], "outcome": "The top is a saddle that was converged on DFT's forces, with a negative curvature along its mode. DFT relaxations from its two sides gave the structures before and after it. Those could stop at 0.05 eV/Å, so either may be a shelf and no true minimum.", "top_above_the_reactants_eV": {"rev-vdW-DF2": 0.17, "r²SCAN+rVV10": 0.2, "optB88-vdW": 0.19, "RPBE": 0.18, "range": "0.03 eV, 16% of their mean size (0.03 eV without RPBE)"}, "reaction_energy_eV": {"rev-vdW-DF2": -0.36, "r²SCAN+rVV10": -0.47, "optB88-vdW": -0.43, "RPBE": -0.23, "range": "0.24 eV, 64% of their mean size (0.11 eV without RPBE)", "signs": "agree"}, "rates": {"about": "By transition-state theory, at kT/h over the highest in free energy of the top and the two sides, with no tunnelling, diffusion or count of equivalent paths. Where two fragments meet, a constant is per site, and is to be multiplied by both coverages. The adsorbate's atoms vibrate harmonically on a rigid slab, with imaginary modes and those under 50 cm⁻¹ raised to that, which understates the entropy of what is loosely bound.", "°C": [200, 300, 400], "forward": {"rev-vdW-DF2_zero_point_change_to_the_top_eV": -0.08, "rev-vdW-DF2_prefactor_over_the_top_at_300_°C_per_s": "1.4e+13", "log10_rate_constant_per_s": {"rev-vdW-DF2": [12.2, 12.4, 12.6], "r²SCAN+rVV10": [11.8, 12.1, 12.3], "optB88-vdW": [11.9, 12.2, 12.4], "RPBE": [12.0, 12.2, 12.4], "range": [0.4, 0.3, 0.3], "range_without_RPBE": [0.4, 0.3, 0.3]}}, "backward": {"rev-vdW-DF2_zero_point_change_to_the_top_eV": -0.04, "rev-vdW-DF2_prefactor_over_the_top_at_300_°C_per_s": "1.4e+13", "log10_rate_constant_per_s": {"rev-vdW-DF2": [7.9, 8.9, 9.5], "r²SCAN+rVV10": [6.4, 7.6, 8.5], "optB88-vdW": [7.0, 8.1, 8.9], "RPBE": [9.2, 9.9, 10.4], "range": [2.8, 2.3, 1.9], "range_without_RPBE": [1.5, 1.3, 1.0]}}}, "in_rev-vdW-DF2": {"apart": {"RuHF4*": "Ru to 3 Ru; F to 1 Ru (×3); H to 1 Ru", "RuF4*": "Ru to 1 Ru; F to 1 Ru (×4)", "H*": "H to 3 Ru"}, "along_the_path": {"before": {"eV_against_the_top_on_the_structures_mesh": -0.19, "parting_Ru1–H6_Å": 1.7, "bonded": "Ru to 3 Ru; F to 1 Ru (×3); H to 1 Ru"}, "top": {"eV_against_the_top_on_the_structures_mesh": 0.0, "parting_Ru1–H6_Å": 2.23, "bonded": "Ru to 3 Ru; F to 1 Ru (×3); H to 1 Ru"}, "after": {"eV_against_the_top_on_the_structures_mesh": -0.65, "parting_Ru1–H6_Å": 3.08, "bonded": "Ru to 3 Ru; F to 2 Ru; F to 1 Ru (×2); H to 3 Ru"}}, "at_the_top": {"bonds_to_the_slab_Å": {"Ru1–Ru(s)": [2.37, 2.58, 2.81], "F2–Ru(s)": [2.11], "F4–Ru(s)": [2.1], "F5–Ru(s)": [2.1], "H6–Ru(s)": [1.77]}, "own_bonds_Å": {"Ru1–F2": 2.08, "Ru1–F3": 1.89, "Ru1–F4": 2.09, "Ru1–F5": 2.02}, "bader_charge_e": -1.28, "bader_charges_e": {"Ru1": 1.23, "F2": -0.59, "F3": -0.53, "F4": -0.61, "F5": -0.59, "H6": -0.19}, "work_function_eV": {"clean": 5.3, "with_it": 6.31}, "d_band_centre_of_the_bonded_atoms_when_clean_eV": -1.46, "largest_move_of_a_slab_atom_Å": 0.14, "wavenumbers_cm-1": "525i 67 69 99 130 151 161 179 207 248 323 348 368 372 400 459 597 1370", "structure_Å": "Ru1 0.00 0.00 1.98; F2 -0.86 1.88 2.12; F3 0.39 -0.34 3.80; F4 1.77 1.11 2.03; F5 -1.78 -0.92 2.16; H6 0.63 -2.04 1.33; Ru(s) -1.87 -0.84 0.06; Ru(s) -0.48 1.66 0.06; Ru(s) 0.99 -0.89 0.02; Ru(s) 2.26 1.53 0.03"}}, "notes": ["Past the top further bonds part, to give RuF3* + F* + H*, so the path doesn't end at the equation's products, and any backward rate follows only from detailed balance."], "run_times": ["a search for a fragment's poses with the learned potential PET-MAD (70 atoms): 667 s on 16 vCPUs (AMD EPYC).", "a search for a step's saddles with the learned potential PET-MAD (70 atoms): 609 s on 16 vCPUs (AMD EPYC).", "rev-vdW-DF2 search for a saddle and its ends in our DFT code, with the learned potential PET-MAD choosing the steps (70 atoms): 1,492 s on 16 vCPUs (Intel Xeon).", "rev-vdW-DF2 relaxation of a slab in our DFT code (64 atoms): 29 s on 16 vCPUs (AMD EPYC).", "rev-vdW-DF2 single point on a slab in our DFT code, with a search for lower electronic states, 3 runs (64 to 70 atoms): 16 to 1,010 s each on 16 vCPUs (AMD EPYC, Intel Xeon).", "r²SCAN+rVV10 single point on a slab in our DFT code, with a search for lower electronic states, 2 runs (64 to 70 atoms): 130 to 578 s each on 16 vCPUs (AMD EPYC, Intel Xeon).", "optB88-vdW single point on a slab in our DFT code, with a search for lower electronic states, 2 runs (64 to 70 atoms): 32 to 101 s each on 16 vCPUs (AMD EPYC, Intel Xeon).", "RPBE single point on a slab in our DFT code, with a search for lower electronic states, 2 runs (64 to 70 atoms): 24 to 155 s each on 16 vCPUs (AMD EPYC, Intel Xeon).", "searches for saddles and their ends with a learned potential, and not DFT (70 atoms): 24 s on one shared H100.", "rev-vdW-DF2 force constants of an adsorbate by finite differences in our DFT code (70 atoms): 563 s on 16 vCPUs (Intel Xeon)."]}